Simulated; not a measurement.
{"formula": "Y2Si2O7", "space_group": "P2_1/m", "property": "point defect", "of": {"defect": "interstitial O"}, "method": {"name": "r²SCAN supercell at one k-point, searched from several starting structures in PBEsol, relaxed in VASP, given its energies by single points in our DFT code, corrected for its size, and set against HSE06's band edges", "program": "VASP 6.6.1 for the supercells' structures, with our DFT code for their energies, our DFT code for the band edges and the permittivity, and pydefect 0.10.1 for the correction", "known_error": "This sort of defect wasn't checked systematically, but donors' levels deeper than 0.1 eV were 0.4 eV from measured ones on average, and anion vacancies' 0.6 eV; formation energies were 0.5 eV off for Schottky and Frenkel pairs, nearly all in halides, and a like calculation of neutral oxygen vacancies was 0.8 eV off. All those tests but the oxygen vacancies' had VASP's energies for the supercells, and not our DFT code's. The cells weren't relaxed again in our DFT code, which would usually change the energies only slightly. A capture's relaxation and emission peak are more sensitive to that."}, "notes": ["Charges from +2 to −2 were calculated, in a supercell of 66 atoms whose images lie 9.5 Å apart. There, at one mean-value k-point, away from Γ, VASP relaxed 17 defect structures with PBEsol, and then, with r²SCAN, the best at each charge that the defect held. A relaxation stops, often at its first step in the second functional, once it is predicted to gain under 4 meV more in the first or 8 meV in the second, and that gain is counted. One that runs out of steps may have up to 50 meV left. The size correction (after Kumagai and Oba) uses a static permittivity of 8.8 to 10.1 by axis.", "The remaining notes are on the crystal's structure and ground state.", "A real form can lie above another if it is made at high pressure or temperature. DFT can also misrank two forms, as r²SCAN puts rutile above anatase, and hcp Co above bcc.", "The gap in r²SCAN is typically 20 to 30% too narrow, by our tests."], "caution": "Some of these results are doubtful; see the notes after them.", "structure": {"cell": {"a": 5.039, "b": 8.074, "c": 7.342, "beta": 108.82}, "sites": [["Y", "4f", 0.2296, 0.0079, 0.2521], ["Si", "2e", 0.1532, 0.25, 0.5732], ["Si", "2e", 0.7131, 0.25, 0.1326], ["O", "2e", 0.4279, 0.25, 0.1856], ["O", "2e", 0.9288, 0.25, 0.6872], ["O", "2e", 0.9897, 0.25, 0.3354], ["O", "4f", 0.2173, 0.5847, 0.9663], ["O", "4f", 0.3305, 0.0805, 0.5934]], "relaxed_in": "r²SCAN", "starting_structure": "a calculated one from the Materials Project"}, "values": {"host_band_gap_eV": 7.07, "stable_charges": [2, 1, 0, -2], "transition_levels": [{"charges": "+2/+1", "above_valence_band_eV": 0.16, "below_conduction_band_eV": 6.91}, {"charges": "+1/0", "above_valence_band_eV": 1.15, "below_conduction_band_eV": 5.92}, {"charges": "0/-2", "above_valence_band_eV": 2.33, "below_conduction_band_eV": 4.74}], "formation_energy_with_fermi_level_at_valence_band_top_eV": {"+2": 1.48, "+1": 1.64, "0": 2.79, "-1": 5.29, "-2": 7.46}, "formation_energy_with_fermi_level_in_mid_gap_eV": 0.39, "growth_for_these_energies": {"favours_the_defect": "most", "chemical_potentials_from_elements_at_0_K_eV": {"O": -1.1}, "in_equilibrium_with": ["O₂ gas at 1000 K and 1 bar"]}, "opposite_growth": {"chemical_potentials_from_elements_at_0_K_eV": {"O": -4.62}, "in_equilibrium_with": ["elemental Si", "solid Y₂SiO₅ from the Materials Project"], "adds_to_formation_energy_eV": 3.52}, "unpaired_electrons": {"+2": 0, "+1": 1, "0": 0, "-2": 0}, "capture_of_a_carrier": {"charge_before": 0, "captures": "electron", "zero_phonon_line_eV": 4.57, "relaxation_energy_eV": 4.35, "mean_phonon_energy_meV": null, "huang_rhys_factor": null, "classical_barrier_to_nonradiative_capture_eV": null, "emission_peak_if_radiative_eV": null, "emission_width_at_300_K_eV": null}}, "ground_state": {"method": "r²SCAN", "program": "our DFT code", "energy_above_hull_meV_per_atom": 6, "magnetic_order": "none"}, "notes_on_the_results": {"notes": ["Aligned by the mean electrostatic potential, HSE06's valence-band top lies 0.82 eV below r²SCAN's, and its conduction-band bottom 0.27 eV above r²SCAN's, whose gap is 5.98 eV with the supercell's settings. Unless it is said below, a deep level stays put while those edges move, so its depth changes by that edge's shift.", "The formation energies and levels are from single points in our DFT code with r²SCAN, at the same k-point, on the structures that VASP relaxed: the perfect cell's and the defect's at charges of +2, +1, 0, −1 and −2. The elements' energies are our DFT code's too, as the chemical potentials are. The structures, the spins, the orbitals that decide which states count and the relaxation that follows a capture are VASP's. So are r²SCAN's own gap and band edges above, and the energy by which the perfect crystal traps a carrier, which therefore compares only roughly with the energies here.", "The level (0/−2) takes more than one electron at once (negative U), and there the charge −1 lies 0.17 eV higher.", "At a charge of −2, it has 2 Si at 1.75 Å and 2 Y at 2.49 to 2.52 Å. At a charge of 0, it has 1 O at 1.52 Å. At a charge of +1, with one unpaired electron and 70% of the atoms' spin on two O, it has 1 O at 1.39 Å. At a charge of +2, it has 2 O at 1.47 to 1.53 Å.", "From its element at 0 K, whatever else that would form, it costs 1.10 eV less.", "At a charge of 0 the defect can capture an electron from the conduction-band bottom, which frees 4.57 eV. The atoms then rearrange, by 9.0 amu^½ Å in mass-weighted distance, and give 4.35 eV to phonons, so the emission peaks at 0.22 eV. Of that relaxation, 0.46 eV is the correction for the cell's size, mostly for the ions' polarisation beyond it. The motion and its forces are only those within the cell. An atom moves by 1.5 Å or more, so that distance is too long if a like site lies nearer. By the forces that set off that motion, the phonons' mean energy is 86 meV, and so the Huang–Rhys factor is 50. That makes the band 1.44 eV wide at half its height in the cold, and 1.50 eV at 300 K. The two states' parabolas cross 0.00 eV up, which is the classical barrier to capture without light. Any error in HSE06's gap passes into these energies. This capture is at the level (0/−1), 2.50 eV above the valence-band top and 4.57 eV below the conduction-band bottom. That isn't among the levels above, since the state at a charge of −1 misses being stable by 0.17 eV where it comes nearest. In that state, with one unpaired electron and 59% of the atoms' spin on one O, it has 2 Si at 1.83 Å. One pair of parabolas doesn't describe so long a move, so the phonons' energy, the Huang–Rhys factor and the barrier can't be trusted. By these energies so much of what the capture frees goes to phonons that it would hardly give light, so its peak and width are only for information. The electron is taken from its band's edge, though by this method it first traps itself in this crystal, by 0.76 eV, which would lower the zero-phonon line by as much. In our tests in GaN, this method's emission peaks were 0.15 to 0.9 eV too low.", "That near the valence-band top, and at so high a charge, (+2/+1) may not lie in the gap at all, given the error of the correction for the cell's size.", "O₂ is taken as no richer than at 1000 K and 1 bar, and all else is at 0 K. With the Fermi level less than 3.34 eV below the conduction-band bottom its energy is below zero, so it would form until it had pushed the Fermi level back.", "The level (+2/+1) lies inside r²SCAN's own valence band, and would leave the gap if it moved with that edge to HSE06's. By this method, the last hole at a charge of +2 and +1 is bound hardly more deeply, if at all, than one that traps itself in the perfect crystal, which gains 1.05 eV with its self-interaction avoided. So it may belong or pass to the host, and those charges may not be stable. Each charge's spin was chosen at a k-point that splits degenerate levels, and in PBEsol unless another came close there, so a higher one may be the true one. Only its likeliest places were calculated, so a lower one may have been missed. Only the nearest neighbours are listed, so longer bonds may be left out. HSE06 often makes so wide a gap too narrow, by a few tenths of an eV or, in the widest, by over 2 eV, so levels may lie further from one edge or both than is given, and one just inside the true gap may be missed. The edges' error also passes into the formation energies of charged states, and of those with a shallow or localised carrier.", "The remaining notes are on the crystal's structure and ground state.", "The crystal lies 6 meV per atom above another structure of this formula, a measured one (COD 2013549) in space group C2/m."]}, "run_times": {"this_property": ["Our DFT code, r²SCAN single point, 7 runs: from 6 s (22 atoms, 36 k-points) to 62 s (67 atoms, 1 k-point, spin-polarised, charged cell) on 4 vCPUs, summing to 3.9 min.", "Our DFT code, HSE06 single point with band energies (22 atoms, 24 k-points, bands at 1 k-point): 43 s on 16 vCPUs (AMD EPYC).", "Our DFT code, r²SCAN single point with band energies (22 atoms, 72 k-points, bands at 4 k-points): 31 s on 4 vCPUs (Intel Xeon Platinum 8259CL).", "Our DFT code, r²SCAN DFPT Γ-point phonons, permittivity and Born charges with their ground state (22 atoms, 36 k-points, further k-points of its own for the field's response): 3.3 min on 4 vCPUs (Intel Xeon Platinum 8259CL).", "pydefect, finite-size charge corrections, 18 runs: 2 to 3 s each on 4 vCPUs (AMD EPYC), summing to 52 s.", "Its runs, timed or not, include those on the perfect crystal, and any on an element, but not those behind its hull of competing phases."]}}